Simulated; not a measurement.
{"material": "amorphous As₃₅Te₅₃S₁₂", "nominal_atomic_percent": {"As": 35.0, "S": 12.0, "Te": 53.0}, "how_its_cells_were_made": "A learned potential (a NEP) cooled 6 melts of about 100 atoms (starting temperature 1200 K) at 0.7 K/ps, under 0.3 GPa, and another, PET-MAD, annealed them. VASP, in r²SCAN+rVV10 without spin, then relaxed each glass's atoms and volume at 0 K. The melts were cooled under a load, which was chosen to bring six trial glasses near their measured densities. So fast a quench leaves more disorder than a real glass has, and the composition may really crystallise or unmix.", "cell": "Number 3 of 6. One cell's values scatter about the glass's.", "atoms_in_the_cell": {"As": 34, "S": 12, "Te": 52}, "structure": {"method": "A learned potential's quench, last relaxed in r²SCAN+rVV10 by our DFT code.", "cubic_cell_side_angstrom": 14.614, "positions_angstrom": {"As": [[3.32, 6.24, 10.51], [14.42, 11.27, 6.47], [2.61, 5.1, 4.38], [3.47, 4.57, 7.47], [0.8, 9.52, 3.81], [2.01, 8.65, 7.34], [12.72, 3.84, 7.45], [1.26, 10.13, 12.51], [6.46, 5.03, 4.1], [3.42, 9.24, 11.69], [1.15, 12.74, 2.56], [3.9, 10.14, 2.67], [0.43, 11.6, 10.69], [8.89, 3.61, 13.18], [4.54, 6.68, 3.86], [10.67, 7.72, 7.97], [7.61, 7.93, 5.84], [7.15, 13.96, 7.87], [5.34, 13.61, 4.55], [5.9, 12.41, 9.38], [1.44, 4.74, 11.22], [11.15, 4.96, 5.83], [8.53, 6.44, 7.62], [13.51, 9.83, 9.79], [12.27, 0.47, 4.34], [9.79, 3.87, 9.75], [5.16, 11.06, 7.31], [8.92, 0.12, 1.66], [14.22, 9.07, 7.56], [14.28, 6.46, 2.67], [7.13, 5.43, 11.02], [2.67, 2.66, 10.75], [4.73, 4.04, 1.47], [8.69, 11.06, 8.66]], "S": [[8.95, 5.75, 12.39], [4.63, 4.72, 9.41], [9.25, 13.23, 8.6], [0.34, 7.43, 4.6], [9.87, 13.09, 2.74], [8.11, 6.64, 4.05], [10.64, 1.92, 3.8], [6.93, 4.27, 1.98], [11.83, 7.09, 6.11], [10.23, 2.6, 11.59], [1.48, 5.07, 2.43], [3.5, 12.2, 6.41]], "Te": [[7.89, 0.23, 12.63], [3.0, 10.25, 9.24], [7.07, 13.35, 0.17], [1.79, 2.56, 8.26], [12.58, 7.02, 13.59], [5.12, 7.08, 6.39], [12.09, 5.32, 9.51], [12.53, 4.57, 3.6], [1.09, 14.18, 4.87], [6.61, 8.07, 0.77], [8.05, 9.41, 13.17], [7.28, 1.73, 9.32], [5.17, 6.09, 12.63], [10.01, 10.32, 10.87], [14.19, 0.04, 8.12], [10.61, 3.82, 0.65], [3.09, 13.13, 12.43], [6.55, 10.05, 2.7], [9.37, 11.16, 0.29], [14.43, 1.96, 4.2], [3.88, 13.99, 9.81], [3.54, 12.48, 1.51], [13.05, 10.75, 4.23], [6.06, 2.67, 6.98], [3.57, 8.39, 0.73], [13.27, 1.26, 10.42], [6.76, 0.95, 3.45], [13.28, 12.14, 12.69], [1.83, 5.07, 13.76], [5.01, 11.13, 12.6], [11.14, 0.61, 14.46], [13.75, 4.49, 14.18], [10.3, 6.69, 0.69], [3.84, 2.88, 3.72], [4.5, 1.69, 0.27], [0.75, 9.18, 1.24], [5.6, 1.93, 12.39], [0.44, 14.61, 0.93], [0.91, 1.13, 12.0], [7.41, 7.69, 9.65], [4.38, 0.27, 6.68], [0.14, 7.99, 11.35], [10.79, 2.09, 8.1], [11.36, 8.29, 2.9], [10.2, 10.15, 6.67], [11.07, 12.88, 11.28], [11.91, 9.99, 0.76], [12.46, 13.82, 1.84], [7.2, 12.11, 5.55], [8.64, 1.85, 5.34], [1.45, 6.23, 8.18], [12.51, 12.32, 7.89]]}}, "density": {"method": "The volume that VASP's r²SCAN+rVV10 gave after the learned potential's quench.", "known_error": "It was about 4% under the measured density in 32 chalcogenide glasses and films.", "g_per_cm3": 5.09}, "thermal_conductivity": {"method": "Calculated by the harmonic theory of Allen and Feldman, in r²SCAN+rVV10 without spin, by our plane-wave PAW DFT code. That relaxed the cell's atoms again at its volume, to 0.003 eV/Å, and found its force constants by perturbation theory, at 300 eV and Γ. They were interpolated to 4×4×4 wavevectors, with the long-ranged forces of the Born charges. A mode's diffusivity sums its couplings to the others by the heat flux, and we gave that sum's delta function a Gaussian's standard deviation of 0.33 meV, which is four spacings of the lower half of the modes. The modes have Bose–Einstein statistics, and the structure is frozen at every temperature. Anharmonicity, the long free paths of sound waves, any electrons' heat and a film's interfaces are left out.", "known_error": "It usually reads low, and it failed its check on changes. For about 35 chalcogenide glasses and films at room temperature, it gave a median of about 0.75 of the measured value, and 0.6 to 1.15 for eight in ten. Most bulk selenides read about 0.7, as did Ge₂Sb₂Te₅, the best-measured film, while one laboratory's films and two Te-rich glasses mostly read high. It followed the changes among bulk Ge–Ga–Se glasses, but among like tellurides it did worse than assuming none. Other temperatures are unchecked, and many such glasses soften or crystallise below 600 K.", "at_300_k_w_per_m_k": 0.129, "along_x_y_and_z_at_300_k_w_per_m_k": [0.147, 0.122, 0.119], "by_temperature_w_per_m_k": {"100 K": 0.121, "150 K": 0.126, "200 K": 0.128, "250 K": 0.129, "300 K": 0.129, "400 K": 0.13, "500 K": 0.13, "600 K": 0.13}}, "dielectric_response": {"method": "Perturbation theory in r²SCAN+rVV10 by our DFT code, on one shifted k-point, with the ions' part from the harmonic modes at Γ. One soft mode can dominate that part in a cell.", "known_error": "These weren't checked against measurements, and defect levels in a quenched cell's gap can inflate them. In 99 chalcogenide cells the electronic constant was a median 6% above that of a method in VASP, and the static one 9%. In this cell, the program warned that the k-points may be too few for this response.", "electronic_dielectric_constant": 14.1, "static_dielectric_constant": 29.7, "mean_born_charges_e": {"As": 1.35, "S": -1.93, "Te": -0.44}}, "run_times": ["r²SCAN+rVV10 relaxation, perturbation theory with a field and Allen–Feldman sums in our DFT code (98 atoms): 1,033 s on 16 vCPUs (AMD EPYC)."]}